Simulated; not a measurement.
{"material": "monolayer MoSSe (S side down) on Ir(100)", "family": "contacts to monolayer semiconductors", "design": {"channel": "S-down-MoSSe", "contact": "Ir", "face": "(100)"}, "system": "monolayer MoSSe (S side down) on Ir(100)", "channel": "MoSSe (S side down)", "contact": "Ir", "contact_structure": "fcc", "contact_face": "(100)", "method": "One unstrained sheet on a slab of the contact, relaxed in r²SCAN+rVV10 by our DFT code, with 0.1 eV of Gaussian smearing, from a structure that the learned potential PET-MAD had chosen and relaxed. The free sheet's HSE06 band edges, with spin–orbit shifts from r²SCAN in VASP, are placed by the electrostatic potential at the sheet's innermost atoms. The values are the cells' weighted mean.", "check_against_measurements": {"summary": "Against published spectra of 18 monolayers on clean conductors (such as those of Bruix et al.), hole barriers were 0.20 eV off (root mean square, and 0.64 at worst), and the change from one channel to another 0.13 eV off, while three monolayer transistors' electron barriers (Xing et al. and Liu et al.) were 0.16 to 0.63 eV under the calculated ones. The change from one contact to another is much less sure: in those spectra it was 0.23 eV off, no better than predicting no change (0.20), and in devices, mostly of thicker flakes that were calculated as one sheet, it was 0.34 eV off against 0.42, a gain that rests on one laboratory's series, with only 5 of 14 large calculated changes measured at half their size or more. One more measured contact gave no result, as its relaxation didn't settle. A later comparison, with one spectrum each of MoSSe, WSSe, PtTe₂, phosphorene, arsenene and PbI₂ (such as that of Sakano et al.), was worse: their hole barriers were 0.38 eV off (0.73 for phosphorene), and a change of channel 0.41 eV, against 0.73 for predicting none. Beyond those, only the dichalcogenides of Mo and W, PtSe₂, InSe and GaSe were compared. The other properties, the metallic compounds and most of the other contacts weren't.", "properties": {"electron barrier": {"bar": "missed, with an error of 0.23 eV in a change of contact in spectra, against 0.20 for predicting no change, though it met the bar in devices and, over all the spectra, for a change of channel", "least_change_taken_as_resolved": "0.45 eV"}, "hole barrier": {"bar": "missed, with an error of 0.23 eV in a change of contact in spectra, against 0.20 for predicting no change, though it met the bar in devices and, over all the spectra, for a change of channel", "least_change_taken_as_resolved": "0.45 eV"}}, "failed": {"a barrier's change between two contacts, against spectra": "an error in a change of 0.23 eV, against a bar of 0.40 and 0.20 for predicting no change, though it beat that against devices"}}, "limits": "This is an ideal, clean and static contact to an undoped sheet, unlike a metal that is evaporated straight onto one. The free sheet's edges are moved rigidly, which leaves out the contact's screening of the gap and the mixing of their states. Barriers read from transistors can be far lower. Only pure Fe, Co and Ni have spin, and no charge density wave is looked for, though a contact's free top layer can relax into one. The sheet can shift one thin slab's work function by up to about 0.3 eV.", "notes": ["its edges are moved with the potential at its middle, so once carriers enter a band that lies on one side, the barriers can be off by about 0.3 eV"], "caution": "Some of these results are doubtful; see the notes after them.", "definitions": "The electron barrier is the sheet's conduction edge less the Fermi level, and the hole barrier the Fermi level less its valence edge. The spacing is between the two facing planes of atoms. The work of separation parts the two without letting either relax.", "free_sheet": {"structure": "Janus 2H", "lattice_A": [3.237, 3.237], "ionisation_energy_eV": 6.376, "electron_affinity_eV": 4.429}, "values": {"electron_barrier_eV": 0.742, "hole_barrier_eV": 1.205, "work_function_of_slab_underside_eV": 5.746, "vacuum_level_change_on_adding_sheet_eV": -1.393, "rigid_work_of_separation_J_per_m2": 1.945, "spacing_between_outer_planes_A": 2.201}, "cells": [{"contact_thickness": "5 planes", "contact_strains": [0.0341, -0.0049], "area_A2": 45.36, "weight": 0.5, "values": {"electron_barrier_eV": 0.753, "hole_barrier_eV": 1.194, "work_function_of_slab_underside_eV": 5.766, "vacuum_level_change_on_adding_sheet_eV": -1.403, "rigid_work_of_separation_J_per_m2": 1.948, "spacing_between_outer_planes_A": 2.2}, "largest_force_eV_per_A": 0.011, "structure_from_learned_potential": {"cell_A": [[0.0, 5.606, 0.0], [-8.092, -2.803, 0.0], [0.0, 0.0, 26.949]], "symbols": ["Mo", "S", "Se", "Mo", "S", "Se", "Mo", "S", "Se", "Mo", "S", "Se", "Mo", "S", "Se", "Ir", "Ir", "Ir", "Ir", "Ir", "Ir", "Ir", "Ir", "Ir", "Ir", "Ir", "Ir", "Ir", "Ir", "Ir", "Ir", "Ir", "Ir", "Ir", "Ir", "Ir", "Ir", "Ir", "Ir", "Ir", "Ir", "Ir", "Ir", "Ir", "Ir"], "positions_A": [[-9.443, 3.817, 18.252], [-9.441, 5.622, 16.614], [-9.442, 5.675, 19.934], [-6.214, 3.803, 18.271], [-6.141, 5.646, 16.72], [-6.208, 5.674, 19.949], [-7.823, 6.58, 18.244], [-7.843, 8.462, 16.754], [-7.835, 8.454, 19.932], [-2.972, 3.776, 18.244], [-2.949, 5.658, 16.754], [-2.958, 5.651, 19.932], [-4.58, 6.606, 18.27], [-4.651, 8.45, 16.721], [-4.585, 8.476, 19.95], [0.015, 0.003, 14.514], [-2.71, 0.003, 14.514], [-5.429, -0.004, 14.507], [-0.02, 2.797, 14.466], [-2.678, 2.797, 14.463], [-5.358, 2.799, 14.506], [-6.743, 1.402, 12.649], [-1.349, 4.204, 12.649], [-4.046, 4.204, 12.649], [-6.743, -1.402, 12.649], [-1.349, 1.402, 12.649], [-4.046, 1.402, 12.649], [-5.394, 0.0, 10.721], [0.0, 2.803, 10.721], [-2.697, 2.803, 10.721], [-5.394, 2.803, 10.721], [0.0, 0.0, 10.721], [-2.697, 0.0, 10.721], [-4.046, -1.402, 8.795], [-6.743, -1.402, 8.795], [-1.349, 1.402, 8.795], [-4.046, 1.402, 8.795], [-6.743, 1.402, 8.795], [-1.349, 4.204, 8.795], [-2.697, 2.803, 7.0], [-5.394, 2.803, 7.0], [0.0, 0.0, 7.0], [-2.697, 0.0, 7.0], [-5.394, 0.0, 7.0], [0.0, 2.803, 7.0]]}, "structure_after_dft": {"cell_A": [[0.0, 5.606, 0.0], [-8.092, -2.803, 0.0], [0.0, 0.0, 26.949]], "symbols": ["Mo", "S", "Se", "Mo", "S", "Se", "Mo", "S", "Se", "Mo", "S", "Se", "Mo", "S", "Se", "Ir", "Ir", "Ir", "Ir", "Ir", "Ir", "Ir", "Ir", "Ir", "Ir", "Ir", "Ir", "Ir", "Ir", "Ir", "Ir", "Ir", "Ir", "Ir", "Ir", "Ir", "Ir", "Ir", "Ir", "Ir", "Ir", "Ir", "Ir", "Ir", "Ir"], "positions_A": [[-9.437, 3.827, 18.24], [-9.437, 5.619, 16.583], [-9.438, 5.69, 19.909], [-6.205, 3.815, 18.254], [-6.136, 5.651, 16.685], [-6.201, 5.685, 19.936], [-7.808, 6.591, 18.216], [-7.838, 8.477, 16.729], [-7.829, 8.463, 19.922], [-2.976, 3.787, 18.216], [-2.945, 5.674, 16.729], [-2.955, 5.66, 19.921], [-4.579, 6.619, 18.253], [-4.648, 8.455, 16.684], [-4.582, 8.487, 19.937], [0.015, -0.012, 14.505], [-2.711, -0.009, 14.504], [-5.427, -0.012, 14.483], [-0.024, 2.788, 14.459], [-2.674, 2.787, 14.459], [-5.361, 2.788, 14.482], [-6.743, 1.402, 12.64], [-1.349, 4.204, 12.64], [-4.046, 4.204, 12.64], [-6.743, -1.402, 12.64], [-1.349, 1.402, 12.64], [-4.046, 1.402, 12.64], [-5.394, 0.0, 10.739], [0.0, 2.803, 10.739], [-2.697, 2.803, 10.739], [-5.394, 2.803, 10.739], [0.0, 0.0, 10.739], [-2.697, 0.0, 10.739], [-4.046, -1.402, 8.808], [-6.743, -1.402, 8.808], [-1.349, 1.402, 8.808], [-4.046, 1.402, 8.808], [-6.743, 1.402, 8.808], [-1.349, 4.204, 8.808], [-2.697, 2.803, 7.027], [-5.394, 2.803, 7.027], [0.0, 0.0, 7.027], [-2.697, 0.0, 7.027], [-5.394, 0.0, 7.027], [0.0, 2.803, 7.027]]}}, {"contact_thickness": "6 planes", "contact_strains": [0.0341, -0.0049], "area_A2": 45.36, "weight": 0.5, "values": {"electron_barrier_eV": 0.731, "hole_barrier_eV": 1.216, "work_function_of_slab_underside_eV": 5.727, "vacuum_level_change_on_adding_sheet_eV": -1.383, "rigid_work_of_separation_J_per_m2": 1.941, "spacing_between_outer_planes_A": 2.203}, "largest_force_eV_per_A": 0.01, "structure_from_learned_potential": {"cell_A": [[0.0, 5.606, 0.0], [-8.092, -2.803, 0.0], [0.0, 0.0, 28.86]], "symbols": ["Mo", "S", "Se", "Mo", "S", "Se", "Mo", "S", "Se", "Mo", "S", "Se", "Mo", "S", "Se", "Ir", "Ir", "Ir", "Ir", "Ir", "Ir", "Ir", "Ir", "Ir", "Ir", "Ir", "Ir", "Ir", "Ir", "Ir", "Ir", "Ir", "Ir", "Ir", "Ir", "Ir", "Ir", "Ir", "Ir", "Ir", "Ir", "Ir", "Ir", "Ir", "Ir", "Ir", "Ir", "Ir", "Ir", "Ir", "Ir"], "positions_A": [[-7.279, 1.0, 20.18], [-7.348, 2.844, 18.63], [-7.283, 2.87, 21.86], [-4.05, 1.015, 20.161], [-4.048, 2.819, 18.523], [-4.049, 2.871, 21.844], [-5.67, 3.776, 20.154], [-5.647, 5.658, 18.664], [-5.657, 5.651, 21.841], [-0.82, 1.0, 20.181], [-0.748, 2.842, 18.629], [-0.814, 2.87, 21.86], [-2.429, 3.776, 20.153], [-2.449, 5.659, 18.664], [-2.441, 5.651, 21.84], [0.036, -0.004, 16.414], [-2.683, 0.003, 16.423], [-5.408, 0.003, 16.423], [-0.035, 2.799, 16.416], [-2.718, 2.797, 16.376], [-5.375, 2.797, 16.373], [-6.743, 1.402, 14.555], [-1.349, 4.204, 14.555], [-4.046, 4.204, 14.555], [-6.743, -1.402, 14.555], [-1.349, 1.402, 14.555], [-4.046, 1.402, 14.555], [-5.394, 0.0, 12.643], [0.0, 2.803, 12.643], [-2.697, 2.803, 12.643], [-5.394, 2.803, 12.643], [0.0, 0.0, 12.643], [-2.697, 0.0, 12.643], [-4.046, -1.402, 10.714], [-6.743, -1.402, 10.714], [-1.349, 1.402, 10.714], [-4.046, 1.402, 10.714], [-6.743, 1.402, 10.714], [-1.349, 4.204, 10.714], [-2.697, 2.803, 8.796], [-5.394, 2.803, 8.796], [0.0, 0.0, 8.796], [-2.697, 0.0, 8.796], [-5.394, 0.0, 8.796], [0.0, 2.803, 8.796], [-1.349, 1.402, 7.0], [-4.046, 1.402, 7.0], [-6.743, 1.402, 7.0], [-1.349, 4.204, 7.0], [-4.046, -1.402, 7.0], [-6.743, -1.402, 7.0]]}, "structure_after_dft": {"cell_A": [[0.0, 5.606, 0.0], [-8.092, -2.803, 0.0], [0.0, 0.0, 28.86]], "symbols": ["Mo", "S", "Se", "Mo", "S", "Se", "Mo", "S", "Se", "Mo", "S", "Se", "Mo", "S", "Se", "Ir", "Ir", "Ir", "Ir", "Ir", "Ir", "Ir", "Ir", "Ir", "Ir", "Ir", "Ir", "Ir", "Ir", "Ir", "Ir", "Ir", "Ir", "Ir", "Ir", "Ir", "Ir", "Ir", "Ir", "Ir", "Ir", "Ir", "Ir", "Ir", "Ir", "Ir", "Ir", "Ir", "Ir", "Ir", "Ir"], "positions_A": [[-7.277, 1.013, 20.154], [-7.349, 2.847, 18.585], [-7.28, 2.882, 21.838], [-4.044, 1.023, 20.142], [-4.044, 2.813, 18.484], [-4.045, 2.888, 21.809], [-5.675, 3.788, 20.114], [-5.644, 5.672, 18.63], [-5.654, 5.659, 21.823], [-0.812, 1.012, 20.155], [-0.741, 2.847, 18.586], [-0.809, 2.883, 21.837], [-2.414, 3.788, 20.115], [-2.445, 5.673, 18.63], [-2.436, 5.659, 21.824], [0.031, -0.01, 16.379], [-2.686, -0.008, 16.402], [-5.405, -0.01, 16.402], [-0.031, 2.788, 16.38], [-2.72, 2.787, 16.36], [-5.371, 2.79, 16.359], [-6.743, 1.402, 14.54], [-1.349, 4.204, 14.54], [-4.046, 4.204, 14.54], [-6.743, -1.402, 14.54], [-1.349, 1.402, 14.54], [-4.046, 1.402, 14.54], [-5.394, 0.0, 12.647], [0.0, 2.803, 12.647], [-2.697, 2.803, 12.647], [-5.394, 2.803, 12.647], [0.0, 0.0, 12.647], [-2.697, 0.0, 12.647], [-4.046, -1.402, 10.738], [-6.743, -1.402, 10.738], [-1.349, 1.402, 10.738], [-4.046, 1.402, 10.738], [-6.743, 1.402, 10.738], [-1.349, 4.204, 10.738], [-2.697, 2.803, 8.822], [-5.394, 2.803, 8.822], [0.0, 0.0, 8.822], [-2.697, 0.0, 8.822], [-5.394, 0.0, 8.822], [0.0, 2.803, 8.822], [-1.349, 1.402, 7.04], [-4.046, 1.402, 7.04], [-6.743, 1.402, 7.04], [-1.349, 4.204, 7.04], [-4.046, -1.402, 7.04], [-6.743, -1.402, 7.04]]}}], "notes_on_the_results": {"notes": ["the sheet is polar, so its ionisation energy and affinity are those of the side that faces the contact; on the free sheet's far side the vacuum level differs from that side's by −0.74 eV, in r²SCAN", "the sheet is chemically bound, by over 1 J/m², so mixed states may lie in its gap, and the barriers only say where the free sheet's edges would lie"]}, "run_times": ["starting structure from the learned potential PET-MAD, 2 runs (45 to 51 atoms): 42 to 59 s each on 16 vCPUs (Intel Xeon).", "r²SCAN+rVV10 relaxation in our DFT code, 2 runs (45 to 51 atoms): 137 to 184 s each on 16 vCPUs (AMD EPYC).", "r²SCAN+rVV10 single point in our DFT code, 2 runs (45 to 51 atoms): 115 to 213 s each on 16 vCPUs (AMD EPYC).", "r²SCAN+rVV10 single points on the whole and its two parts in our DFT code, 2 runs (45 to 51 atoms): 167 to 222 s each on 16 vCPUs (AMD EPYC, Intel Xeon)."]}